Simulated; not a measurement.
{"formula": "LiMoP2O7", "space_group": "P2_1", "property": "band gap and magnetic moments under pressure", "method": {"name": "r²SCAN+U (U = 2.7 eV on Mo), from cells of slightly less and more volume with the shape and atoms relaxed, at 0 K", "program": "dft", "known_error": "In our tests of r²SCAN on nine mostly stiff crystals without moments, the gap's dE/d ln V was on average 1.0 eV from the measured one and its dE/dP 7 meV per GPa, though a soft crystal's error per GPa can be many times that, and those tests say nothing of a magnet's slopes."}, "notes": ["The remaining notes are on the crystal's structure and ground state.", "The gap in r²SCAN+U may be too narrow, but a U on Mo or W can also open a gap in a crystal that is really a metal.", "r²SCAN+U can choose the wrong magnetic order, or give one to a crystal that really has none."], "caution": "The crystal's structure or ground state is in some doubt; see the notes after the results.", "structure": {"cell": {"a": 4.908, "b": 8.441, "c": 7.082, "beta": 109.04}, "sites": [["Li", "2a", 0.1858, 0, 0.1679], ["Mo", "2a", 0.2105, 0.6446, 0.225], ["P", "2a", 0.2074, 0.9315, 0.5795], ["P", "2a", 0.406, 0.3229, 0.034], ["O", "2a", 0.0582, 0.4617, 0.3636], ["O", "2a", 0.1388, 0.8487, 0.379], ["O", "2a", 0.2099, 0.1784, 0.9943], ["O", "2a", 0.237, 0.4773, 0.0093], ["O", "2a", 0.3808, 0.0811, 0.5831], ["O", "2a", 0.391, 0.826, 0.0883], ["O", "2a", 0.4054, 0.8046, 0.7361]], "relaxed_in": "r²SCAN+U (U = 2.7 eV on Mo)", "starting_structure": "a measured one from the Crystallography Open Database"}, "values": {"gap_slope_with_pressure_meV_per_GPa": 62.7, "gap_slope_with_log_volume_eV": -3.69, "least_direct_gap_slope_with_log_volume_eV": -3.3, "log_moment_slope_with_log_volume": 0.01, "hydrostatic_bulk_modulus_GPa": 58.8}, "ground_state": {"method": "r²SCAN+U", "program": "dft", "energy_above_hull_meV_per_atom": 0, "band_gap_eV": 4.26, "magnetic_order": "ferromagnetic", "kind_of_order_is_decided_in_this_method": false}, "notes_on_the_results": {"notes": ["With 2% less and more volume (steps of 0.02 in ln V), and the shape and atoms relaxed, in the same magnetic order, the pressure changes by +1.18 and −1.17 GPa, which is a bulk modulus of 58.8 GPa. Each 1% of volume changes a by 0.38%, b by 0.35% and c by 0.08%, and the angles too.", "The r²SCAN+U gap changes by +71 meV when squeezed and by −77 meV when stretched, so dE/d ln V is −3.69 eV and dE/dP is 62.7 meV per GPa.", "The least direct gap changes by +63 meV when squeezed and by −69 meV when stretched, so its dE/d ln V is −3.30 eV and its dE/dP is 56.1 meV per GPa.", "The integral of the spin density's size, which is 0.28 μB per atom, changes by −0.03% when squeezed and by +0.03% when stretched, so d ln m/d ln V is 0.01. The net moment doesn't change.", "The remaining notes are on the crystal's structure and ground state.", "The magnetic order is undecided, since the lowest states are too close to rank with confidence.", "The gap depends on the order: in r²SCAN+U and on the same k-points, another state, with opposed spins and no net moment, has a gap that is 0.19 eV wider."]}, "run_times": {"this_property": ["r²SCAN+U relaxation in a fixed cell, 7 runs (22 atoms, 144 k-points, spin-polarised): from 46 s (2 steps) to 2.0 min (7 steps) on 16 vCPUs (AMD EPYC), summing to 9.6 min.", "r²SCAN+U single point with band energies, 3 runs (22 atoms, 144 k-points, bands at 66 k-points, spin-polarised): 32 to 59 s each on 16 vCPUs (AMD EPYC), summing to 2.1 min.", "Together these used 3.1 vCPU-hours."]}}